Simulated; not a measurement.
{"formula": "SrFeO2Cl", "space_group": "C2/m", "property": "relaxed structure and formation energy", "method": {"name": "r²SCAN+U (U = 2.5 eV on Fe)", "program": "dft", "known_error": "On oxides and halides with a U in our tests, it missed measured formation enthalpies by 0.03 eV per atom and volumes by 1% on average. Its competing phases and elements may have used any of our builds. Put on one zero, their energies agreed within 0.13 meV per atom in nine of ten, but about one magnetic run in fifty ended in another state."}, "notes": ["A learned potential took the relaxation's first steps, and DFT finished it. No distortion of lower symmetry was looked for, except any that an order of spins or orbitals brings, so the crystal may be unstable against one.", "The hull is built from a list of measured and predicted phases of these elements, in the same method. Most of those were relaxed by a learned potential and then loosely by DFT, which in a few left the potential's cell as it was.", "The energies of the metals with a U, and of O₂, F₂ and Cl₂, each have a shift that is fitted to measured formation enthalpies.", "A label such as O1 counts that element's sites, in the structure's order.", "The formation energy is relative to fcc Sr (ferromagnetic in r²SCAN, unlike the real metal; the moments lower that metal by about 8 meV per Sr atom), Fe's fitted energy, O₂'s fitted energy and Cl₂'s fitted energy.", "Our list of phases has no other structure of this formula, so none was compared.", "Its gap is called direct or indirect in the zone of the magnetic cell, which is twice as large as the crystal's primitive cell and folds its bands.", "In our tests on oxides, the gap in r²SCAN with a U missed measured ones by 0.5 eV on average, and was about as often too wide as too narrow.", "r²SCAN+U can choose the wrong magnetic order, or give one to a crystal that really has none."], "structure": {"cell": {"a": 10.057, "b": 3.934, "c": 9.341, "beta": 102.74}, "sites": [["Sr", "4i", 0.1053, 0, 0.2898], ["Fe", "4i", 0.3621, 0, 0.9981], ["O", "4i", 0.1828, 0, 0.0472], ["O", "4i", 0.4784, 0, 0.85], ["Cl", "4i", 0.1647, 0, 0.623]], "relaxed_in": "r²SCAN+U (U = 2.5 eV on Fe)", "before_relaxation": {"source": "a calculated one, made by putting other elements into a structure from the Materials Project or the Crystallography Open Database and relaxing it with the learned potential PET-OMat", "space_group": "C2/m", "cell": {"a": 10.154, "b": 3.996, "c": 9.439, "beta": 102.86}, "sites": [["Sr", "4i", 0.105, 0, 0.2899], ["Fe", "4i", 0.3607, 0, 0.9973], ["O", "4i", 0.185, 0, 0.0513], ["O", "4i", 0.4788, 0, 0.8506], ["Cl", "4i", 0.165, 0, 0.6211]]}}, "values": {"formation_energy_eV_per_atom": -2.365, "energy_above_hull_meV_per_atom": 19, "band_gap_eV": 2.66, "gap_is_direct": true, "least_direct_gap_eV": 2.66, "density_g_per_cm3": 3.89, "volume_Å3_per_atom": 18.02, "magnetic_order": "antiferromagnetic", "kind_of_order_is_decided_in_this_method": true, "net_moment_μB_per_formula_unit": 0.0, "dimensions_of_bonding": 3, "is_polar": false, "nearest_neighbours_Å": {"Fe–O": 1.89, "Sr–O": 2.41, "Sr–Cl": 3.0}, "neighbours": {"Sr": "3 O (2 at 2.41 and 1 at 2.55 Å) and 4 Cl (1 at 3.00, 2 at 3.01 and 1 at 3.04 Å)", "Fe": "5 O at 1.89 to 2.04 Å [FeO₅ square pyramid]", "O1": "3 Fe (1 at 1.96 and 2 at 2.04 Å) and 1 Sr at 2.55 Å", "O2": "2 Fe at 1.89 and 2.00 Å (91° apart) and 2 Sr at 2.41 Å", "Cl": "4 Sr (1 at 3.00, 2 at 3.01 and 1 at 3.04 Å)"}, "shortest_distances_of_other_pairs_Å": {"Fe–Fe": 2.77, "Sr–Fe": 3.41, "Sr–Sr": 3.93}, "lowest_mixture_of_other_formulas": [{"formula": "Sr3Fe2O5Cl2", "space_group": "I4/mmm", "share_of_atoms": 0.6, "formation_energy_eV_per_atom": -2.555, "structure_is_from": "the Materials Project"}, {"formula": "Fe2O3", "space_group": "R-3c", "share_of_atoms": 0.25, "formation_energy_eV_per_atom": -1.703, "structure_is_from": "the Materials Project"}, {"formula": "SrCl2", "space_group": "Fm-3m", "share_of_atoms": 0.15, "formation_energy_eV_per_atom": -2.837, "structure_is_from": "the Materials Project"}], "energy_above_that_mixture_meV_per_atom": 19}, "notes_on_the_results": {"notes": ["Through its 3 O and 4 Cl, Sr shares edges with 5 Sr and 2 Fe, and corners with 4 Sr and 3 Fe. Through its 5 O, Fe shares edges with 2 Sr and 3 Fe, and corners with 3 Sr and 2 Fe (Fe–O–Fe 149°).", "Occupations of the d shells' natural orbitals, out of 1 for each spin, with U = 2.5 eV on Fe: Fe, majority 1.00 × 2, 0.99 × 3 and minority 0.28, 0.22, 0.14, 0.13, 0.08."]}, "run_times": {"relaxation_and_ground_state": ["The learned potential PET-OMat, first guess at the structure, which DFT may not use (10 atoms): 9 s on 4 vCPUs (AMD EPYC).", "r²SCAN+U single point, 16 runs (spin-polarised): from 5 s (10 atoms, 36 k-points, light settings) to 21 s (20 atoms, 18 k-points, light settings) on 4 vCPUs, summing to 2.9 min.", "r²SCAN+U single point, 5 runs (spin-polarised): from 4 s (20 atoms, 24 k-points, light settings) to 13 s (20 atoms, 112 k-points) on 16 vCPUs (AMD EPYC), summing to 32 s.", "r²SCAN+U relaxation, 2 runs (spin-polarised): 9 s (20 atoms, 30 k-points, 6 steps) and 10 s (10 atoms, 48 k-points, 5 steps) on 16 vCPUs.", "r²SCAN+U single point (10 atoms, 36 k-points, light settings): 7 s on 4 vCPUs (Intel Xeon).", "r²SCAN+U single point with band energies, 2 runs (20 atoms, 112 k-points, spin-polarised): 11 s (bands at 17 k-points) and 53 s (bands at 114 k-points) on 16 vCPUs.", "Together these used 43 vCPU-minutes."]}}